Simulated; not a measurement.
{"formula": "HgCdS2", "space_group": "Pna2_1", "property": "point defect", "of": {"defect": "Li on Cd's site"}, "method": {"name": "HSE06 supercell at one k-point, with the atoms held where r²SCAN+rVV10 left them after a search in PBEsol, and corrected for its size", "program": "VASP 6.6.1, with our DFT code for the band gap and the permittivities, and pydefect 0.10.1 for the correction"}, "notes": ["Charges from +1 to −1 were calculated, in a supercell of 48 atoms whose images lie 9.9 Å apart. There, at one mean-value k-point, away from Γ, VASP relaxed ten defect structures with PBEsol, and then, with r²SCAN+rVV10, the best at each charge that the defect held. A relaxation stops, often at its first step in the second functional, once it is predicted to gain under 4 meV more in the first or 8 meV in the second, and that gain is counted. One that runs out of steps may have up to 50 meV left. The size correction (after Kumagai and Oba) uses a static permittivity of 12.5 to 13.8 by axis.", "This Li has no valence electron left to give once the defect's charge is −1, so at +1 the further holes are on the host's atoms. Only the nearest neighbours are listed, so longer bonds may be left out.", "The remaining notes are on the crystal's structure and ground state.", "Without spin–orbit coupling, a narrow gap in r²SCAN+rVV10 of a compound of Sb, Te, Hg or Tl can be too wide as well as too narrow."], "values": {"host_band_gap_eV": 1.32, "stable_charges": [1, -1], "transition_levels": [{"charges": "+1/-1", "above_valence_band_eV": 0.32, "below_conduction_band_eV": 1.0}]}, "structure": {"cell": {"a": 7.2, "b": 8.304, "c": 6.777}, "sites": [["Hg", "4a", 0.0834, 0.1245, 0], ["Cd", "4a", 0.0838, 0.6245, 0.0002], ["S", "4a", 0.0821, 0.6237, 0.6261], ["S", "4a", 0.0844, 0.1269, 0.6224]], "relaxed_in": "r²SCAN+rVV10", "starting_structure": "a calculated one from the Alexandria database"}, "ground_state": {"method": "r²SCAN+rVV10", "program": "our DFT code", "energy_above_hull_meV_per_atom": 25, "magnetic_order": "none"}, "notes_on_the_results": {"notes": ["VASP then ran HSE06 on two of the defect's structures and on the perfect cell, with the atoms held. Those are the states that were stable in r²SCAN or might become so, and the hybrid hasn't tested any other charge. The valence-band top is the perfect cell's highest level, moved by r²SCAN's step from its k-point to the true top, and the gap of 1.3 eV is HSE06's by our DFT code. These values leave out spin–orbit coupling, which narrows the ground state's gap by 0.03 eV.", "As the Fermi level rises through the gap, the defect's charge goes from +1 to −1. (+1/−1) lies 0.32 eV above the valence-band top and 1.00 eV below the conduction-band bottom. It takes more than one electron at once (negative U), and there the charge 0 lies 0.28 eV higher by a hydrogen-like estimate.", "Counting from the valence-band top, the study from r²SCAN+rVV10's energies, in the same gap, has (+1/−1) at 0.17 eV.", "At a charge of −1, it has 4 S at 2.43 Å, where Cd had 4 S at 2.53 Å. At a charge of +1, it has 4 S at 2.31 to 2.42 Å, where Cd had 4 S at 2.53 Å, and lies 0.4 Å off the site, and 2 S atoms have moved 1.0 to 1.1 Å off their sites, and two S have formed a bond of 2.10 Å."], "on_the_method": {"known_error": "Only two deep acceptors' levels were checked, which were 0.06 and 0.13 eV deeper than measured."}}, "run_times": {"this_property": ["Our DFT code, r²SCAN single point, 2 runs (16 atoms): 27 s (36 k-points) and 38 s (96 k-points) on 4 vCPUs (AMD EPYC).", "Our DFT code, r²SCAN single point with band energies (16 atoms, 72 k-points, bands at 93 k-points): 34 s on 16 vCPUs (AMD EPYC).", "Our DFT code, r²SCAN single point with band energies (16 atoms, 72 k-points, bands at 4 k-points): 43 s on 4 vCPUs (AMD EPYC).", "Our DFT code, HSE06 single point (16 atoms, 54 k-points): 2.0 min on 32 vCPUs (AMD EPYC).", "Our DFT code, r²SCAN single point with band energies (16 atoms, 54 k-points, bands at 4 k-points): 18 s on 4 vCPUs (AMD EPYC).", "Our DFT code, r²SCAN DFPT Γ-point phonons, permittivity and Born charges with their ground state (16 atoms, 96 k-points, further k-points of its own for the field's response): 5.4 min on 16 vCPUs (AMD EPYC).", "pydefect, finite-size charge corrections, 11 runs: 2 to 3 s each on 4 vCPUs (AMD EPYC), summing to 24 s.", "Its runs, timed or not, include those on the perfect crystal, and the semilocal search for the defect's structures."]}}